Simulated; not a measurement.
{"formula": "TiGe2", "space_group": "P6_222", "property": "vacancy", "of": {"defect": "Ge vacancy", "charge": 0}, "method": {"name": "r²SCAN supercell, relaxed in a fixed cell", "program": "dft", "known_error": "In 25 pure metals the vacancy's energy was 0.3 eV from the measured one on average and up to 1.1 eV off; no alloy or metallic compound was checked, and of magnetic compounds only two oxides, whose O vacancies were 0.3 and 0.9 eV too high."}, "notes": ["It is in a supercell of 72 atoms that repeats every 9.8 Å."], "caution": "Some of these results are doubtful; see the notes after them.", "values": {"formation_energy_with_its_atom_put_in_its_element_eV": 1.73, "the_same_with_no_atom_moved_eV": 2.02, "element_as": "Ge (space group Fd-3m)", "change_of_net_moment_muB": 0.0}, "structure": {"cell": {"a": 4.918, "c": 6.782}, "sites": [["Ti", "3c", 0.5, 0, 0], ["Ge", "6i", 0.1661, 0.3322, 0]], "relaxed_in": "r²SCAN", "starting_structure": "a calculated one from the Alexandria database"}, "ground_state": {"method": "r²SCAN", "program": "dft", "energy_above_hull_meV_per_atom": 62, "magnetic_order": "none"}, "notes_on_the_results": {"notes": ["Relaxing moves the nearest atoms: 5 Ge by between 0.24 Å inwards and 0.11 Å outwards; 5 Ti by 0.04 Å outwards on average.", "A learned potential (PET-OMat) gave DFT its first guess, and found no other low minimum by pushing the atoms around this vacancy.", "The crystal lies above a mixture that has elemental Ge, so Ge's chemical potential in it may be above the element's, which would raise the energy by as much.", "The remaining notes are on the crystal's structure and ground state.", "Another structure of this formula, one built by analogy with a form of HfGe₂, in space group Cmcm, lies 24 meV per atom below the crystal.", "Another structure of this formula, one from the Materials Project in space group Fddd, lies 14 meV per atom below the crystal."]}, "run_times": {"this_property": ["The learned potential PET-OMat, relaxations of a supercell with a vacancy (71 atoms, 1 defect position): 33 s on 16 vCPUs (AMD EPYC).", "r²SCAN relaxation in a fixed cell, 2 runs (18 k-points): 55 s (72 atoms, 4 steps) and 72 s (71 atoms, 5 steps) on 16 vCPUs (AMD EPYC).", "r²SCAN single point, 4 runs (71 atoms): from 40 s (18 k-points) to 4.1 min (180 k-points) on 16 vCPUs (AMD EPYC), summing to 8.4 min.", "r²SCAN single point, 2 runs (9 atoms): 8 s (144 k-points) and 30 s (1,440 k-points) on 4 vCPUs (AMD EPYC).", "Together these used 3.0 vCPU-hours.", "Its runs, timed or not, include those on the perfect crystal, but not any shared ones behind its element's energy."]}}